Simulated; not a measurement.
{"formula": "MgHgZn2Se4", "space_group": "I-42m", "property": "point defect", "of": {"defect": "Al on Zn's site"}, "method": {"name": "r²SCAN+rVV10 supercell at one k-point, searched from several starting structures in PBEsol, corrected for its size, and set against HSE06's band edges", "program": "VASP 6.6.1, with our DFT code for the band edges and the permittivity, and pydefect 0.10.1 for the correction"}, "notes": ["Charges from +1 to −1 were calculated, in a supercell of 48 atoms whose images lie 10.9 Å apart. There, at one mean-value k-point, away from Γ, VASP relaxed ten defect structures with PBEsol, and then, with r²SCAN+rVV10, the best at each charge that the defect held. A relaxation stops, often at its first step in the second functional, once it is predicted to gain under 4 meV more in the first or 8 meV in the second, and that gain is counted. One that runs out of steps may have up to 50 meV left. The size correction (after Kumagai and Oba) uses a static permittivity of 10.7 to 10.8 by axis.", "Only the nearest neighbours are listed, so longer bonds may be left out.", "The remaining notes are on the crystal's structure and ground state.", "The gap in r²SCAN+rVV10 is typically 20 to 30% too narrow, by our tests.", "With spin–orbit coupling a gap in r²SCAN+rVV10 is usually too narrow, so it needn't be nearer the real one than the gap without."], "values": {"host_band_gap_eV": 1.98, "stable_charges": [1, 0], "transition_levels": [{"charges": "+1/0", "above_valence_band_eV": 1.96, "below_conduction_band_eV": 0.02, "kind": "shallow donor"}], "formation_energy_with_fermi_level_at_valence_band_top_eV": {"+1": -1.04, "0": 0.92, "-1": 3.62}, "formation_energy_with_fermi_level_in_mid_gap_eV": -0.05, "growth_for_these_energies": {"favours_the_defect": "most", "chemical_potentials_from_elements_at_0_K_eV": {"Al": -1.83, "Zn": -1.15}, "in_equilibrium_with": ["the phases into which the crystal would decompose, in its place", "elemental Hg", "solid HgSe from the Materials Project", "solid ZnSe from the Materials Project", "solid HgAl₂Se₄ from the Materials Project"]}}, "structure": {"cell": {"a": 5.789, "c": 11.845}, "sites": [["Mg", "2a", 0, 0, 0], ["Hg", "2b", 0, 0, 0.5], ["Zn", "4d", 0, 0.5, 0.25], ["Se", "8i", 0.2421, 0.2421, 0.1352]], "relaxed_in": "r²SCAN+rVV10", "starting_structure": "a calculated one from the Alexandria database"}, "ground_state": {"method": "r²SCAN+rVV10", "program": "our DFT code", "energy_above_hull_meV_per_atom": 29, "magnetic_order": "none"}, "notes_on_the_results": {"notes": ["Aligned by the mean electrostatic potential, HSE06's valence-band top lies 0.30 eV below r²SCAN+rVV10's, and its conduction-band bottom 0.23 eV above r²SCAN+rVV10's, whose gap is 1.44 eV with the supercell's settings. These values leave out spin–orbit coupling, which narrows the ground state's gap by 0.11 eV. Unless it is said below, a deep level stays put while those edges move, so its depth changes by that edge's shift.", "The level (+1/0) is shallow: no deeper state of its electron was found by a search that began in PBEsol, and a hydrogen-like model with a calculated band mass of 0.14 free-electron masses binds it by roughly 0.017 eV. No negative state was found to be stable in the gap (though the crossing (+1/−1) lies only 0.36 eV inside the conduction band).", "At a charge of +1, it has 4 Se at 2.40 Å, where Zn had 4 Se at 2.46 Å.", "At a charge of −1 it or the atoms near it can rearrange, but the best such structure that was found misses being stable by 0.73 eV where it comes nearest: it has 4 Se at 2.44 to 2.57 Å and 1 Hg at 2.63 Å, where Zn had 4 Se at 2.46 Å, and lies 0.4 Å off the site, and one Hg atom has moved 1.5 Å towards the defect's site.", "These energies put the crystal 29 meV per atom above its competing phases of other formulas, which is within the functional's error, so it is taken as level with them, which narrows the chemical potentials' range or fixes them.", "At a charge of −1 the extra electrons spread widely from each of the search's usual starting structures that settled in PBEsol, whose conduction band lies too low. So three distorted starting structures were relaxed again at a k-point where that band lies 0.40 eV higher. The lowest structure that kept those electrons localised was relaxed in r²SCAN+rVV10 at the usual k-point, and kept them there too.", "With the Fermi level less than 1.04 eV above the valence-band top its energy is below zero, so it would form until it had pushed the Fermi level back."], "on_the_method": {"known_error": "Twenty donors' levels were 0.15 eV from measured ones on average, but the seven deeper than 0.1 eV were 0.4 off and the worst 1.4; formation energies were 0.5 eV off for Schottky and Frenkel pairs, nearly all in halides, and a like calculation of neutral oxygen vacancies was 0.8 eV off."}}, "run_times": {"this_property": ["Our DFT code, r²SCAN single point, 2 runs (8 atoms): 5 s (75 k-points) and 17 s (200 k-points) on 4 vCPUs (AMD EPYC).", "Our DFT code, r²SCAN single point with band energies, 2 runs (8 atoms, 75 k-points): 11 s (bands at 3 k-points) and 13 s (bands at 49 k-points) on 4 vCPUs (AMD EPYC).", "Our DFT code, HSE06 single point (8 atoms, 75 k-points): 39 s on 16 vCPUs (AMD EPYC).", "Our DFT code, r²SCAN single point with band energies (8 atoms, 5×5×5 k-mesh, bands at 4 k-points): 11 s on 4 vCPUs (AMD EPYC).", "Our DFT code, r²SCAN DFPT Γ-point phonons, permittivity and Born charges with their ground state (8 atoms, 147 k-points, further k-points of its own for the field's response): 54 s on 16 vCPUs (AMD EPYC).", "pydefect, finite-size charge corrections, 11 runs: 2 to 5 s each on 4 vCPUs (AMD EPYC), summing to 32 s.", "Its runs, timed or not, include those on the perfect crystal, and any on an element, but not those behind its hull of competing phases."]}}